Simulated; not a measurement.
{"formula": "Bi2MgO5", "space_group": "Pbca", "property": "electric field gradients and quadrupole couplings", "method": {"name": "r²SCAN", "program": "dft", "known_error": "In our tests on 74 crystals, 83 quadrupole couplings of various elements lay typically 10% from the measured ones, and within 25% four times in five, though small ones can be far off."}, "notes": ["The gradients are for atoms at rest. Vzz is the tensor's principal value of largest size. A coupling is the size of eQVzz/h, for the isotope's tabulated quadrupole moment Q (Stone, IAEA, INDC(NDS)-0833, 2021, and for Bi arXiv:2503.19488). A site's number counts its element's sites in the structure's order. The gradients are calculated with harder PAW data than usual, which can change the gradients at elements other than Bi by about a tenth.", "Spin–orbit coupling is left out, which can move the gradients at and beside Bi. In our tests it moved some heavy elements' by next to nothing, and Bi's in Bi₂Se₃ by over half."], "caution": "Some of these results are doubtful; see the notes after them.", "values": {"sites": {"Bi1": {"Vzz_1e21_V_per_m2": -45.7, "asymmetry": 0.3, "Vzz_axis": "at 27° to its shortest bond (to O)", "isotope": "209Bi", "quadrupole_coupling_size_MHz": 466, "highest_NQR_line_MHz": 77.1}, "Bi2": {"Vzz_1e21_V_per_m2": -15.1, "asymmetry": 0.79, "Vzz_axis": "towards a neighbouring O", "isotope": "209Bi", "quadrupole_coupling_size_MHz": 154, "highest_NQR_line_MHz": 24.3}, "Mg": {"Vzz_1e21_V_per_m2": -1.56, "asymmetry": 0.8, "isotope": "25Mg", "quadrupole_coupling_size_MHz": 7.52, "highest_NQR_line_MHz": 2.06}, "O1": {"Vzz_1e21_V_per_m2": -9.61, "asymmetry": 0.94, "isotope": "17O", "quadrupole_coupling_size_MHz": 5.95, "highest_NQR_line_MHz": 1.59}, "O2": {"Vzz_1e21_V_per_m2": 11.7, "asymmetry": 0.85, "isotope": "17O", "quadrupole_coupling_size_MHz": 7.27, "highest_NQR_line_MHz": 1.97}, "O3": {"Vzz_1e21_V_per_m2": 12.0, "asymmetry": 0.16, "isotope": "17O", "quadrupole_coupling_size_MHz": 7.41, "highest_NQR_line_MHz": 2.21}, "O4": {"Vzz_1e21_V_per_m2": -10.0, "asymmetry": 0.84, "isotope": "17O", "quadrupole_coupling_size_MHz": 6.22, "highest_NQR_line_MHz": 1.69}, "O5": {"Vzz_1e21_V_per_m2": 4.64, "asymmetry": 0.92, "isotope": "17O", "quadrupole_coupling_size_MHz": 2.87, "highest_NQR_line_MHz": 0.769}}}, "structure": {"cell": {"a": 5.506, "b": 16.031, "c": 10.122}, "sites": [["Bi", "8c", 0.1134, 0.2478, 0.137], ["Bi", "8c", 0.1042, 0.0648, 0.8834], ["Mg", "8c", -0.053, 0.5987, 0.1438], ["O", "8c", 0.0262, 0.6797, 0.6889], ["O", "8c", 0.1049, 0.5119, 0.7694], ["O", "8c", 0.1806, 0.6353, 0.0058], ["O", "8c", 0.1871, 0.5512, 0.4811], ["O", "8c", 0.3197, 0.1699, 0.2714]], "relaxed_in": "r²SCAN", "starting_structure": "a calculated one from the Materials Project"}, "ground_state": {"method": "r²SCAN", "program": "dft", "energy_above_hull_meV_per_atom": 34, "magnetic_order": "none"}, "notes_on_the_results": {"notes": ["By Löwdin's projections, Bi1's p orbital along the axis of Vzz holds 0.66 electrons, and the two across it 0.52 each on average; Bi2's p orbital along the axis of Vzz holds 0.57 electrons, and the two across it 0.56 each on average. These counts move charge from anions to cations, so they compare only between sites with like neighbours, and to about 0.03 electron. In our tests an imbalance of under 0.2 electron followed the gradient poorly.", "Where the asymmetry is near 1, Vzz's sign and axis say little.", "The remaining notes are on the crystal's structure and ground state.", "The crystal's relaxation moved far from the starting structure.", "At its size, the gap in r²SCAN is typically 20 to 40% too narrow, by our tests, and can be under half the real one."]}, "run_times": {"this_property": ["r²SCAN single point with electric field gradients (64 atoms, 48 k-points, 800 eV cutoff): 1.8 min on 16 vCPUs (AMD EPYC).", "r²SCAN single point (64 atoms, 48 k-points): 58 s on 16 vCPUs (AMD EPYC).", "Together these used 45 vCPU-minutes."]}}